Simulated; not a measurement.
{"series": "A molecule parts over two of the surface's atoms (the etchant: HF; the proton's relay: NH₃; the atoms to which its halves are drawn: a cation and AsH)", "what_changes": "the surface and its site", "about": "These values are gathered from the members' own records, and the series may have further members that aren't given here. A pair of members is compared in the methods that have both. The methods disagree on it if two put it in opposite orders, each by more than any stated margin, and it's otherwise too close to tell if one is within that margin. Signs are counted likewise. A percentage is null where the mean size is within the margin. Agreement between methods doesn't show that they're right.", "quantities": [{"quantity": "the adsorption energy, in eV", "methods_and_checks": ["Plane-wave PAW DFT on slabs in the DFT code, with no zero-point terms. A learned potential proposed the structures, r²SCAN+rVV10 converged them, and any other method is a single point on those. This sort of step hasn't been checked against measurements. Where 17 saddles from the same search were set against experiments, mostly for small molecules on silicon and metals, r²SCAN+rVV10's energy from the gas was off by 0.38 eV on average (70% of their mean size), and too low in 16. RPBE has no dispersion term, so can put a state that dispersion binds, as it does a large adsorbed molecule, far too high. The methods' agreement is therefore also counted without it."], "members": [{"member": "GaAs(100)-(2×2), ending in As dimers with one H each; Ga and AsH", "note": "Its own record lists a doubt. Its path starts with one bond already parted, for which no saddle was located. Its path starts after some of the surface's atoms have changed their bonds, whose barrier wasn't calculated.", "HSE06-D3(BJ)": -1.05, "rev-vdW-DF2": -1.02, "RPBE": -0.32, "ωB97M-V": -1.05}, {"member": "GaAs(110), with one OH on each top Ga and one H on each top As; Ga and AsH", "note": "Its own record lists a doubt.", "r²SCAN+rVV10": -1.51, "HSE06-D3(BJ)": -1.47, "rev-vdW-DF2": -1.45, "RPBE": -0.81, "ωB97M-V": -1.36}]}, {"quantity": "the reaction energy, in eV", "methods_and_checks": ["Plane-wave PAW DFT on slabs in the DFT code, with no zero-point terms. A learned potential proposed the structures, r²SCAN+rVV10 converged them, and any other method is a single point on those. This sort of step hasn't been checked against measurements. Where 17 saddles from the same search were set against experiments, mostly for small molecules on silicon and metals, r²SCAN+rVV10's energy from the gas was off by 0.38 eV on average (70% of their mean size), and too low in 16. RPBE has no dispersion term, so can put a state that dispersion binds, as it does a large adsorbed molecule, far too high. The methods' agreement is therefore also counted without it."], "members": [{"member": "GaAs(100)-(2×2), ending in As dimers with one H each; Ga and AsH", "note": "Its own record lists a doubt. Its path starts after some of the surface's atoms have changed their bonds, whose barrier wasn't calculated.", "r²SCAN+rVV10": -0.25, "HSE06-D3(BJ)": 0.08, "rev-vdW-DF2": -0.27, "RPBE": -0.09, "ωB97M-V": -0.23}, {"member": "GaAs(110), with one OH on each top Ga and one H on each top As; Ga and AsH", "note": "Its own record lists a doubt. It's to the lowest product found, which is at another bond or site than the path. The path's own is +0.79 eV in r²SCAN+rVV10. In the lowest product F97 lies 2.0 Å under As60, where it may not get directly from the gas.", "r²SCAN+rVV10": -0.24, "HSE06-D3(BJ)": 0.11, "rev-vdW-DF2": -0.13, "RPBE": 0.24, "ωB97M-V": -0.14}], "agreement": {"margin": 0.03, "all methods but RPBE": {"on_each_member's_sign": {"agree": 0, "disagree": 2}, "on_each_pair's_order": {"agree": 0, "disagree": 0, "too_close_to_tell": 1}}, "all methods": {"on_each_member's_sign": {"agree": 0, "disagree": 2}, "on_each_pair's_order": {"agree": 0, "disagree": 0, "too_close_to_tell": 1}}, "HSE06-D3(BJ) against r²SCAN+rVV10": {"on_each_member's_sign": {"agree": 0, "disagree": 2}, "on_each_pair's_order": {"agree": 0, "disagree": 0, "too_close_to_tell": 1}, "mean_difference": 0.34, "mean_absolute_difference_as_percent_of_the_mean_size": 138.8, "mean_absolute_difference_in_changes_between_members_as_percent_of_their_mean_size": null}, "rev-vdW-DF2 against r²SCAN+rVV10": {"on_each_member's_sign": {"agree": 2, "disagree": 0}, "on_each_pair's_order": {"agree": 0, "disagree": 0, "too_close_to_tell": 1}, "mean_difference": 0.045, "mean_absolute_difference_as_percent_of_the_mean_size": 26.5, "mean_absolute_difference_in_changes_between_members_as_percent_of_their_mean_size": null}, "ωB97M-V against r²SCAN+rVV10": {"on_each_member's_sign": {"agree": 2, "disagree": 0}, "on_each_pair's_order": {"agree": 0, "disagree": 0, "too_close_to_tell": 1}, "mean_difference": 0.06, "mean_absolute_difference_as_percent_of_the_mean_size": 24.5, "mean_absolute_difference_in_changes_between_members_as_percent_of_their_mean_size": null}, "RPBE against r²SCAN+rVV10": {"on_each_member's_sign": {"agree": 1, "disagree": 1}, "on_each_pair's_order": {"agree": 0, "disagree": 0, "too_close_to_tell": 1}, "mean_difference": 0.32, "mean_absolute_difference_as_percent_of_the_mean_size": 130.6, "mean_absolute_difference_in_changes_between_members_as_percent_of_their_mean_size": null}}}]}